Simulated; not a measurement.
{"formula": "LaPtGa", "space_group": "Pnma", "property": "surface energy and work function", "of": {"face": "(0 0 1)", "termination": "La, with Pt at 0.74 Å beneath it as cut"}, "method": {"name": "r²SCAN on a slab", "program": "our DFT code", "known_error": "In our r²SCAN tests, work functions were 0.2 eV too low on average and up to 0.7 (37 faces of 16 crystals), and five elements' mean surface energies within 21% of measurement; compounds' are untested."}, "notes": ["The surface stress is rough: in our test on one face of a metal, it went from 0.8 to 1.9 N/m with the mesh and the thickness.", "The cut breaks 18.2 La–Ga (3.14 to 3.20 Å), 12.1 La–Pt (3.11 Å), 6.1 La–La (3.74 Å) and 6.1 Pt–Ga (2.70 Å) bonds per nm², for the two new faces together.", "The slab is bare and stoichiometric. A learned potential (PET-OMat) chose its cut and starting positions, from which r²SCAN relaxed it. A reconstruction may have been missed, and no other thickness was tried.", "The values leave out spin–orbit coupling."], "caution": "The crystal's structure or ground state is in some doubt; see the notes after the results.", "structure": {"cell": {"a": 7.28, "b": 4.54, "c": 7.839}, "sites": [["La", "4c", 0.0244, 0.25, 0.1948], ["Pt", "4c", 0.2848, 0.25, 0.9002], ["Ga", "4c", 0.1623, 0.25, 0.5746]], "relaxed_in": "r²SCAN", "starting_structure": "a calculated one from the Materials Project", "slab": {"atoms": 24, "thickness_A": 15.7, "surface_cell": {"a": 4.54, "b": 7.28, "gamma": 90.0}}}, "values": {"surface_energy_J_per_m2": 1.35, "work_function_eV": 2.75, "tensile_surface_stress_averaged_over_directions_N_per_m": 2.4, "outer_atoms_move_out_from_slab_middle_A": {"La": -0.08}}, "ground_state": {"method": "r²SCAN", "program": "our DFT code", "energy_above_hull_meV_per_atom": 0, "magnetic_order": "none"}, "notes_on_the_results": {"notes": ["Another cut of this face gives 1.27 J/m².", "The remaining notes are on the crystal's structure and ground state.", "Only estimates put some other structures of this formula higher, so one may still be lower. They rest partly on a stored DFT result in ABINIT's r²SCAN, shifted by a fit to the scale of our DFT code's r²SCAN, and partly on a structure that a learned potential relaxed, and DFT didn't."]}, "run_times": {"this_property": ["The learned potential PET-OMat, first guess at the structure, which DFT may not use (12 atoms): 11 s on 4 vCPUs (AMD EPYC).", "The learned potential PET-OMat, screening and relaxations of candidate slabs, 3 runs (at most 112 atoms): from 41 s (1 face) to 5.2 min (13 faces) on 16 vCPUs (AMD EPYC), summing to 6.6 min.", "Our DFT code, r²SCAN relaxation in a fixed cell, 4 runs (24 atoms, cell with vacuum): from 37 s (40 k-points, 5 steps) to 50 s (32 k-points, 7 steps) on 16 vCPUs (AMD EPYC), summing to 2.8 min.", "Our DFT code, r²SCAN single point, 7 runs: from 18 s (12 atoms, 756 k-points) to 48 s (24 atoms, 96 k-points, cell with vacuum) on 16 vCPUs (AMD EPYC), summing to 3.8 min.", "Together these used 3.5 vCPU-hours.", "These runs were for 4 cuts of its faces together."]}}